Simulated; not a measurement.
{"formula": "C6H5Ag2BrO5S", "space_group": "P2_1/c", "property": "electric field gradients and quadrupole couplings", "method": {"name": "r²SCAN+rVV10", "program": "dft", "known_error": "In our tests on 74 crystals, 83 quadrupole couplings of various elements lay typically 10% from the measured ones, and within 25% four times in five, though small ones can be far off."}, "notes": ["The gradients are for atoms at rest. Vzz is the tensor's principal value of largest size. A coupling is the size of eQVzz/h, for the isotope's tabulated quadrupole moment Q (Stone, IAEA, INDC(NDS)-0833, 2021). A site's number counts its element's sites in the structure's order.", "Our tests had no ²H. Where water or a CH₃, NH₃ or NH₄ group turns, a measured coupling is an average, and can be far smaller.", "The remaining notes are on the crystal's structure and ground state.", "r²SCAN+rVV10 puts Cu's and Ag's filled d levels too high, so such a compound's gap is typically 0.6 to 1.1 eV too narrow, and can close."], "caution": "Some of these results are doubtful; see the notes after them.", "structure": {"cell": {"a": 9.559, "b": 10.936, "c": 9.271, "beta": 102.21}, "sites": [["Ag", "4e", 0.0666, 0.1373, 0.4508], ["Ag", "4e", 0.2558, 0.6135, 0.891], ["H", "4e", 0.0052, 0.6958, 0.3659], ["H", "4e", 0.1336, 0.6623, 0.6243], ["H", "4e", 0.3721, 0.0339, 0.0322], ["H", "4e", 0.4596, 0.7213, 0.3721], ["H", "4e", 0.459, 0.1512, 0.6204], ["C", "4e", 0.0207, 0.6393, 0.5917], ["C", "4e", 0.0447, 0.0811, 0.8035], ["C", "4e", 0.0522, 0.1606, 0.0534], ["C", "4e", 0.1883, 0.0433, 0.8541], ["C", "4e", 0.1946, 0.123, 0.0961], ["C", "4e", 0.2623, 0.0642, 0.9983], ["O", "4e", 0.0266, 0.5627, 0.8327], ["O", "4e", 0.1952, 0.6344, 0.1672], ["O", "4e", 0.2971, 0.061, 0.6203], ["O", "4e", 0.4194, 0.5667, 0.3236], ["O", "4e", 0.4675, 0.6967, 0.916], ["S", "4e", 0.2819, 0.5299, 0.234], ["Br", "4e", 0.297, 0.1512, 0.2929]], "relaxed_in": "r²SCAN+rVV10", "starting_structure": "a measured one from the Crystallography Open Database"}, "values": {"sites": {"Ag1": {"Vzz_1e21_V_per_m2": 3.83, "asymmetry": 0.18}, "Ag2": {"Vzz_1e21_V_per_m2": -15.7, "asymmetry": 0.17}, "H1": {"Vzz_1e21_V_per_m2": 2.78, "asymmetry": 0.07, "isotope": "2H", "quadrupole_coupling_size_MHz": 0.192, "highest_NQR_line_MHz": 0.147}, "H2": {"Vzz_1e21_V_per_m2": 2.79, "asymmetry": 0.1, "isotope": "2H", "quadrupole_coupling_size_MHz": 0.193, "highest_NQR_line_MHz": 0.149}, "H3": {"Vzz_1e21_V_per_m2": 2.75, "asymmetry": 0.05, "isotope": "2H", "quadrupole_coupling_size_MHz": 0.19, "highest_NQR_line_MHz": 0.145}, "H4": {"Vzz_1e21_V_per_m2": 3.43, "asymmetry": 0.12, "isotope": "2H", "quadrupole_coupling_size_MHz": 0.237, "highest_NQR_line_MHz": 0.185}, "H5": {"Vzz_1e21_V_per_m2": 3.58, "asymmetry": 0.11, "isotope": "2H", "quadrupole_coupling_size_MHz": 0.247, "highest_NQR_line_MHz": 0.192}, "C1": {"Vzz_1e21_V_per_m2": 2.3, "asymmetry": 0.09}, "C2": {"Vzz_1e21_V_per_m2": -2.67, "asymmetry": 0.69}, "C3": {"Vzz_1e21_V_per_m2": 2.95, "asymmetry": 0.14}, "C4": {"Vzz_1e21_V_per_m2": -1.44, "asymmetry": 0.61}, "C5": {"Vzz_1e21_V_per_m2": 3.25, "asymmetry": 0.78}, "C6": {"Vzz_1e21_V_per_m2": 3.02, "asymmetry": 0.43}, "O1": {"Vzz_1e21_V_per_m2": 13.2, "asymmetry": 0.41, "isotope": "17O", "quadrupole_coupling_size_MHz": 8.16, "highest_NQR_line_MHz": 2.37}, "O2": {"Vzz_1e21_V_per_m2": 12.2, "asymmetry": 0.16, "isotope": "17O", "quadrupole_coupling_size_MHz": 7.53, "highest_NQR_line_MHz": 2.25}, "O3": {"Vzz_1e21_V_per_m2": 12.2, "asymmetry": 0.1, "isotope": "17O", "quadrupole_coupling_size_MHz": 7.58, "highest_NQR_line_MHz": 2.27}, "O4": {"Vzz_1e21_V_per_m2": 12.2, "asymmetry": 0.05, "isotope": "17O", "quadrupole_coupling_size_MHz": 7.54, "highest_NQR_line_MHz": 2.26}, "O5": {"Vzz_1e21_V_per_m2": -12.8, "asymmetry": 0.74, "isotope": "17O", "quadrupole_coupling_size_MHz": 7.95, "highest_NQR_line_MHz": 2.2}, "S": {"Vzz_1e21_V_per_m2": -1.45, "asymmetry": 0.83, "isotope": "33S", "quadrupole_coupling_size_MHz": 2.43, "highest_NQR_line_MHz": 1.35}, "Br": {"Vzz_1e21_V_per_m2": 70.0, "asymmetry": 0.12, "Vzz_axis": "towards a neighbouring C", "isotope": "79Br", "quadrupole_coupling_size_MHz": 522, "highest_NQR_line_MHz": 262}}}, "ground_state": {"method": "r²SCAN+rVV10", "program": "dft", "energy_above_hull_meV_per_atom": 287, "magnetic_order": "none"}, "notes_on_the_results": {"notes": ["Among the atoms of Br, Vzz lies along 2 different directions.", "By Löwdin's projections, Br's p orbital along the axis of Vzz holds 1.20 electrons, and the two across it 1.91 each on average. These counts move charge from anions to cations, so they compare only between sites with like neighbours, and to about 0.03 electron. In our tests such counts followed large changes of a gradient, but not always those of about 10%.", "Where the asymmetry is near 1, Vzz's sign and axis say little.", "The remaining notes are on the crystal's structure and ground state.", "Its volume ends 7% smaller than in the measured structure from which it began. The calculation leaves out thermal and zero-point expansion."]}, "run_times": {"this_property": ["r²SCAN+rVV10 single point with electric field gradients (80 atoms, 40 k-points): 46 s on 16 vCPUs (AMD EPYC).", "r²SCAN+rVV10 single point (80 atoms, 40 k-points): 72 s on 16 vCPUs (AMD EPYC).", "Together these used 31 vCPU-minutes."]}}